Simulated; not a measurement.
{"material": "A free film of monoclinic (P2₁/c) HfO2 with (001) faces, 6 layers of cations thick, at its crystal's own lattice, with 4 × (H2O taken up) on each face of the cell", "series": ["A free film of monoclinic (P2₁/c) HfO2 with (001) faces, 6 layers of cations thick, at its crystal's own lattice, with both faces ended alike. What changes is the ending.", "A free film of monoclinic (P2₁/c) HfO2 with (001) faces, 6 layers of cations thick, at its crystal's own lattice, with n × (H2O taken up) on each face of the cell. What changes is the number n.", "A free film of a compound in the phase monoclinic (P2₁/c) with (001) faces, 6 layers of cations thick, at its crystal's own lattice, with 4 × (H2O taken up) on each face of the cell. What changes is the compound.", "A free film of HfO2 with faces that come from the fluorite cube's {100}, 6 layers of cations thick, at its crystal's own lattice, with 4 × (H2O taken up) on each face of the cell. What changes is the phase and its face."], "method": "Plane-wave PAW DFT in VASP 6.6.1, with static nuclei and a 600 eV cutoff, on a neutral periodic film of Hf12O32H16 with 14 Å of vacuum and a dipole correction. It was cut from the crystal's r²SCAN+rVV10 structure (indexed on a cell of 5.087, 5.183 and 5.249 Å at 90.0°, 99.3° and 90.0°), with a face of 5.087 × 5.183 Å at 90.0°. Energies are on a 2×2 k-mesh that is shifted off Γ. Levels are on a 2×2 one with Γ, which can miss a band's edge, and so are HSE06's energies, as differences from r²SCAN+rVV10's. One-shot HSE06 is HSE06's energy and levels on r²SCAN+rVV10's orbitals, without self-consistency. There is no vibrational energy, substrate or electrode. The learned potential PET-MAD, with an electrostatic term of ours, relaxed 748 arrangements of a face on 1 cut of the crystal, with the inside held, and then 45 whole films. It also relaxed 8 starts made from the forms that like films take at another thickness or strain, in a smaller cell or in a like compound. With steps from PET-MAD, r²SCAN+rVV10 relaxed 5 structures, and this is the lowest that keeps the phase. The others ended +0.02, +0.08, +0.13 and +0.17 eV from it. No larger cell was searched, and no other phase unless this film or a like one fell into it. Every atom was free, with no symmetry. The other functionals' values are single points on that structure and on its crystal's. By our own marks, a film keeps its phase if at most a twentieth of its middle layers' bonds break, as few are new, and as vectors they lie within 0.42 Å of the crystal's on average. A bond that moves by over 1.2 Å counts as broken.", "known_errors": ["r²SCAN+rVV10's adsorption energies of water, with no vibrations, against 10 heats measured on oxides' powders: 39% off on average (our mark is 25%), and 10 are too large in size; the changes between them are 59% off (mark 50%), and 26 of 33 go the right way. This missed our marks.", "r²SCAN+rVV10's adsorption energies of water and ammonia, with no vibrations, against 6 from thermal desorption off single faces of TiO2 and MgO: 24% off on average (our mark is 25%), and 5 are too large in size; the changes between them are 40% off (mark 50%), and 6 of 6 go the right way. This met our marks.", "r²SCAN+rVV10's surface energies with water, against 7 measured on powders: 62% off on average (our mark is 25%), and 0 are too large in size; the changes between them are 92% off (mark 50%), and 13 of 17 go the right way. This missed our marks.", "The crystals' ionisation energies in HSE06, one-shot or self-consistent, against 9 from photoemission on oxides and GaN: 7% off on average (our mark is 10%), and 3 are too large in size; the changes between them are 71% off (mark 50%), and 24 of 27 go the right way. This missed our marks.", "A search with twice the effort, from another seed, found a lower form, by over 0.02 J/m², in 3 of 34 films with an ending or moved ions that keep their phase. The largest gain was 0.09 J/m², or 8% of their mean surface energy.", "The records give the forms so found, but a film with no such start may have missed as much.", "With hydrogen on the faces, the levels depend on which of several nearly tied arrangements is lowest. In 33 of our first 94 watered films with several forms, those within 0.1 eV of each other differed by over 0.5 eV in the vacuum's step, and by up to 1.9 eV, or 30% of an ionisation energy.", "In PBEsol, Quantum ESPRESSO's energies for each area differ from VASP's by 1.1% on average, in 82 of our bare films.", "On average over the 348 of our bare HfO2 films that had both, one-shot HSE06 differs from self-consistent HSE06 by 0.3% in the energy for each area, +0.05 eV (+0.6%) in the ionisation energy and +0.13 eV (+2.5%) in the gap.", "Another code, our DFT code, with its own PAW files, puts the polar, antipolar and tetragonal crystals' r²SCAN+rVV10 energies over the monoclinic's within 2.1 meV per cation of VASP's, and within 3.5%."], "doubts": ["Some of these results are doubtful; see the notes after them."], "thickness_at_the_crystal's_density_nm": 1.55, "r²SCAN+rVV10_phase": "Of the 42 bonds that its middle has as cut, it has broken 0, and it has made 0 new. As vectors they lie 0.01 Å from the crystal's. The coordination there is 6.8. So it keeps its phase.", "energies": {"about": "The film's energy over that of its crystal and the gases, for the area of its two faces, so it's their mean. The cell takes up 8 H2O, as free molecules at 0 K.", "surface_energy_J_per_m2": {"r²SCAN+rVV10": -1.041, "r²SCAN": -0.946, "PBEsol": -1.082, "LDA": -1.768, "one-shot HSE06": -0.663, "HSE06": -0.676}, "the_compound's_usual_phase": "monoclinic (P2₁/c)", "the_film's_energy_over_that_phase's_crystal_and_the_gases_meV_per_cation": {"r²SCAN+rVV10": -285.4, "r²SCAN": -259.5, "PBEsol": -296.8, "LDA": -484.8, "one-shot HSE06": -181.8, "HSE06": -185.4}, "coverage": "15.17 × (H2O taken up) per nm²", "energy_of_the_change_from_the_bare_film_eV": {"for": "each (H2O taken up)", "r²SCAN+rVV10": -1.265, "r²SCAN": -1.116, "PBEsol": -1.144, "LDA": -1.545, "one-shot HSE06": -0.938, "HSE06": -0.941, "methods_agree_on_the_sign": "yes"}}, "r²SCAN+rVV10_stress": {"about": "The film's stress beyond its crystal's, as the mean of its two faces. It's positive where a face would shrink, and x is along the cell's first axis.", "surface_stress_N_per_m": {"xx": -0.55, "yy": 0.35, "xy": 0.19}}, "levels_eV": {"the_top's_vacuum_over_the_bottom's": {"r²SCAN+rVV10": -0.01, "r²SCAN": -0.01, "PBEsol": -0.01, "LDA": -0.01, "HSE06": -0.01}, "about_the_edges": "Against the vacuum beside each face. The film's own edges are its last filled and first empty levels, wherever in the film they lie. The crystal's edges are those of the bulk, placed by the mean potential at the middle layers' cations, so they leave out surface states and confinement.", "the_film's_own_edges": {"r²SCAN+rVV10": {"top": {"ionisation_energy": 6.79, "electron_affinity": 2.13}, "bottom": {"ionisation_energy": 6.8, "electron_affinity": 2.14}, "gap": 4.67}, "one-shot HSE06": {"top": {"ionisation_energy": 7.54, "electron_affinity": 1.66}, "bottom": {"ionisation_energy": 7.55, "electron_affinity": 1.67}, "gap": 5.88}, "HSE06": {"top": {"ionisation_energy": 7.54, "electron_affinity": 1.75}, "bottom": {"ionisation_energy": 7.55, "electron_affinity": 1.77}, "gap": 5.78}}, "the_crystal's_edges": {"r²SCAN+rVV10": {"top": {"ionisation_energy": 6.73, "electron_affinity": 2.17}, "bottom": {"ionisation_energy": 6.74, "electron_affinity": 2.19}, "gap": 4.55}, "one-shot HSE06": {"top": {"ionisation_energy": 7.46, "electron_affinity": 1.71}, "bottom": {"ionisation_energy": 7.48, "electron_affinity": 1.72}, "gap": 5.76}, "HSE06": {"top": {"ionisation_energy": 7.47, "electron_affinity": 1.81}, "bottom": {"ionisation_energy": 7.48, "electron_affinity": 1.82}, "gap": 5.66}}, "change_in_the_crystal's_ionisation_energy_from_the_bare_film_as_the_faces'_mean": {"r²SCAN+rVV10": -1.05, "one-shot HSE06": -1.05, "HSE06": -1.03, "methods_agree_on_the_sign": "yes"}}, "r²SCAN+rVV10_structure": {"about": "Coordinations are Hoppe's effective ones, with their weighted bond lengths. An anion's charge is Bader's, with its hydrogens'. A face's anions are those down to 1.2 Å under its outer layer of cations.", "space_group_within_0.05_A": "P-1", "its_cut_leaves_two_like_faces": true, "the_crystal": {"coordination": 6.8, "bond_A": 2.125, "bader_charge_e": 2.65, "anions": ["4 O on 3 cations at 2.08 Å, -1.30 e", "4 O on 4 cations at 2.19 Å, -1.35 e"]}, "layers_of_cations_from_the_top": {"coordination": [6.7, 6.7, 6.8, 6.8, 6.7, 6.7], "bond_A": [2.126, 2.124, 2.125, 2.125, 2.124, 2.126], "bader_charge_e": [2.66, 2.65, 2.65, 2.65, 2.65, 2.66]}, "spacings_between_them_A": [2.61, 2.589, 2.593, 2.589, 2.61], "their_changes_from_the_crystal's_percent": [0.8, 0.0, 0.1, 0.0, 0.8], "each_face's_anions_and_any_foreign_ones_inside": {"top": ["1 O on 2 cations at 2.03 Å, -1.28 e", "1 O on 3 cations at 2.09 Å, -1.31 e", "2 OH on 2 cations at 2.17 Å, -0.69 e", "2 OH2 on 0 cations, -0.00 e", "1 OH2 on 1 cation at 2.28 Å, +0.01 e"], "bottom": ["1 O on 2 cations at 2.03 Å, -1.28 e", "1 O on 3 cations at 2.09 Å, -1.31 e", "2 OH on 2 cations at 2.17 Å, -0.69 e", "2 OH2 on 0 cations, -0.00 e", "1 OH2 on 1 cation at 2.28 Å, +0.01 e"]}, "cell_A": [[5.087, 0.0, 0.0], [0.0, 5.183, 0.0], [0.0, 0.0, 34.8]], "fractional_positions": {"H": "0.2288 0.5204 0.7994; 0.1640 0.0183 0.7986; 0.5955 0.7930 0.7720; 0.8434 0.9792 0.7655; 0.2011 0.1994 0.7640; 0.2438 0.6993 0.7633; 0.5352 0.3969 0.7348; 0.0542 0.0116 0.7093; 0.1050 0.9933 0.2908; 0.6242 0.6077 0.2652; 0.9150 0.3048 0.2367; 0.9586 0.8047 0.2360; 0.3159 0.0251 0.2345; 0.5635 0.2116 0.2280; 0.9956 0.9857 0.2014; 0.9299 0.4836 0.2006", "O": "0.2941 0.6870 0.7909; 0.0865 0.1704 0.7865; 0.7207 0.8576 0.7528; 0.4036 0.2799 0.7251; 0.2623 0.7692 0.7164; 0.9373 0.1523 0.6996; 0.8026 0.6530 0.6750; 0.4609 0.2365 0.6518; 0.3635 0.7564 0.6449; 0.0160 0.3482 0.6248; 0.8929 0.8456 0.5992; 0.5465 0.2620 0.5773; 0.4465 0.7443 0.5713; 0.0972 0.1611 0.5503; 0.9781 0.6607 0.5243; 0.6297 0.2439 0.5030; 0.5297 0.7615 0.4970; 0.1814 0.3446 0.4756; 0.0622 0.8442 0.4497; 0.7129 0.2608 0.4287; 0.6129 0.7431 0.4227; 0.2666 0.1592 0.4007; 0.1432 0.6565 0.3752; 0.7957 0.2484 0.3551; 0.6984 0.7682 0.3482; 0.3568 0.3519 0.3250; 0.2218 0.8526 0.3005; 0.8969 0.2356 0.2836; 0.7558 0.7249 0.2749; 0.4384 0.1470 0.2473; 0.0731 0.8338 0.2135; 0.8644 0.3171 0.2091", "Hf": "0.5707 0.9552 0.6928; 0.1586 0.4741 0.6806; 0.6720 0.5414 0.6180; 0.2373 0.0455 0.6054; 0.7534 0.9608 0.5435; 0.3220 0.4617 0.5310; 0.8374 0.5436 0.4690; 0.4061 0.0444 0.4565; 0.9221 0.9595 0.3946; 0.4874 0.4636 0.3821; 0.0007 0.5307 0.3194; 0.5885 0.0495 0.3072"}}, "notes_on_the_results": {"doubts": ["Some of its molecules are on no cation, and can turn at little cost, so its levels and the vacuum's step are those of just one of many nearly tied arrangements."]}, "run_times": ["a crystal's r²SCAN+rVV10 relaxation in VASP, with steps from PET-MAD (12 atoms): 473 s on 16 vCPUs (AMD EPYC).", "a search of the faces with the learned potential PET-MAD, 5 runs (36 to 60 atoms): 132 to 607 s each on 16 vCPUs (AMD EPYC, Intel Xeon).", "a film's r²SCAN+rVV10 relaxation in VASP, with steps from PET-MAD, 6 runs (36 to 60 atoms): 544 to 811 s each on 16 vCPUs (AMD EPYC, Intel Xeon).", "relaxations with the learned potential PET-MAD, 3 runs (36 to 60 atoms): 30 to 50 s each on 8 vCPUs (AMD EPYC, Intel Xeon).", "a film's single points in VASP, in r²SCAN+rVV10, r²SCAN, PBEsol and the LDA, with Bader's charges by critic2, 2 runs (36 to 60 atoms): 559 to 929 s each on 16 vCPUs (AMD EPYC).", "a film's one-shot HSE06 single point in VASP, after one in r²SCAN+rVV10, 2 runs (36 to 60 atoms): 265 to 546 s each on 16 vCPUs (AMD EPYC).", "a film's HSE06 single point in VASP, after one in r²SCAN+rVV10, 2 runs (36 to 60 atoms): 1,629 to 1,855 s each on 32 vCPUs (Intel Xeon).", "a crystal's single points in VASP, in r²SCAN+rVV10, r²SCAN, PBEsol and the LDA, with Bader's charges by critic2 (12 atoms): 188 s on 8 vCPUs (AMD EPYC).", "a crystal's one-shot HSE06 single point in VASP, after one in r²SCAN+rVV10, 2 runs (12 atoms): 135 to 137 s each on 8 vCPUs (AMD EPYC).", "a crystal's HSE06 single point in VASP, after one in r²SCAN+rVV10 (12 atoms): 495 s on 16 vCPUs (AMD EPYC).", "a crystal's single points in VASP, in r²SCAN+rVV10, r²SCAN, PBEsol and the LDA, with Bader's charges by critic2 (12 atoms): 176 s on 16 vCPUs (AMD EPYC).", "a crystal's HSE06 single point in VASP, after one in r²SCAN+rVV10 (12 atoms): 583 s on 32 vCPUs (AMD EPYC).", "a film's r²SCAN+rVV10 single point in VASP, as a triplet (36 atoms): 934 s on 16 vCPUs (AMD EPYC).", "a molecule's r²SCAN+rVV10 relaxation in VASP, and its single points in the other functionals (3 atoms): 457 s on 16 vCPUs (AMD EPYC)."]}